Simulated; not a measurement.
{"title": "Diffusion of Sb through MoP, by P vacancies", "series": ["Guests in MoP, on the P site", "Sb in conducting borides, oxides and phosphides, on a non-metal's site"], "method": "Plane-wave PAW DFT in our DFT code, in a neutral periodic cell of the ideal crystal, of fixed size, at 0 K, with no zero-point energy or spin–orbit coupling. The learned potential PET-OMat-S 1.0 proposed starting structures, and gives none of the values. r²SCAN relaxed them with quicker settings: a 2×2×2 k-mesh, a smearing of 0.2 eV, coarser grids, larger cores for a host's late metals, and plane waves that fade out around 390 eV. r²SCAN's energies are single points at those structures, on a 5×5×5 mesh (interpolated from a coarser one) with that cutoff at 450 eV and a search for lower electronic and magnetic states, and are extrapolated from a smearing of 0.1 eV to none. PBEsol, RPBE and optB86b-vdW gave single points on the coarse mesh, with spin only where r²SCAN has moments and with those structures stretched to each one's own lattice, and take r²SCAN's correction for the mesh.", "search": "The potential found 15 forms and tried 77 paths between them. r²SCAN then made 15 relaxations, screened the saddles that could matter by single points, and made 7 climbing-image elastic bands, from bent starts. No saddle's vibrations were calculated. The search allows one vacancy, within 5.8 Å of the guest, and at most one host atom on a wrong site, so it leaves out clusters of vacancies. This is diffusion through the perfect lattice, while in a real film grain boundaries are often much faster.", "definitions": "The migration barrier is the highest saddle of the lowest path found on which the guest can travel without end, over the defect's lowest form. The pair has to travel as a whole, so the vacancy must also get round the guest, or leave it and come back. A binding energy is positive where the two attract. The activation energies are the highest saddle over the lone guest on its site, with and without the cost of making the vacancy, and hold at low temperature while few guests are paired. But where a vacancy costs less than the binding energy, most guests on these sites are paired in equilibrium, so the one with equilibrium vacancies counts from the pair, and equals the migration barrier. Clusters aren't allowed for. A guest that prefers another sort of site has to pay that difference too. A removed host atom goes to a reservoir at either of two limits. Each is where the host meets that pure element (body-centred cubic Mo; black P) or, if that comes first, where the other element's vacancies cost nothing. Each method has its own limits, which are named as in r²SCAN. These are outer bounds, which ignore antisites, the host's other compounds and any that the guest would form. A relaxation volume is by how much the defect would swell the crystal at a fixed shape (which the bulk modulus also assumes), and directions are on the conventional cell's three axes.", "known_errors": "Against measurements, the main method's activation energies with equilibrium vacancies, taken at a pure element's chemical potential or midway between the two and not at these records' narrower limits, were 51% off on average (2.25 eV, and at worst 101% too high, for Mo in MoSi₂) for 10 cases in TiC, ZrC, NbC, NiAl, MoSi₂, TiSi₂, CoSi₂ and TiN, and 9 were too high. That misses our mark for the values. The other functionals erred alike. The cell's size and the search's limits explain a part. The rest, which wasn't tested, is probably that real samples are off stoichiometry, and diffuse by clusters of defects or along boundaries. So diffusion in a real film may be many decades faster. The barrier wasn't checked apart from the other terms. In tests, a final mesh 1.6 times as dense moved 9 barriers by 0.01 eV on average (0.4% of their size, and 0.03 eV at most), and 21 vacancies' formation energies by 0.03 eV on average (1.4% of their size, and 0.13 eV at most). Cells of twice the size moved 14 barriers by 0.09 eV on average (3.0% of their size, and 0.39 eV at most), and 12 vacancies' formation energies by 0.07 eV on average (2.3% of their size, and 0.29 eV at most). VASP in our DFT code's place moved 7 barriers by 0.01 eV on average (0.3% of their size, and 0.02 eV at most), and 4 vacancies' formation energies by 0.01 eV on average (0.3% of their size, and 0.02 eV at most). The search can miss a lower path or form. Of 53 routes that a test searched again, twice as hard and with other potentials, 4 ended with a saddle or a resting form over 0.1 eV lower, and 2 with one that much higher, by up to 23% of the barrier. Binding energies are less sure in proportion. The denser mesh moved 7 of them by 0.03 eV on average (9% of their size, and 0.06 eV at most), and the larger cells moved 10 by 0.04 eV (10%, and 0.14 eV at most).", "host": {"name": "MoP", "structure": "WC type", "space_group": "P-6m2 (187)", "r²SCAN lattice constants, Å": [3.236, 3.236, 3.181], "r²SCAN bulk modulus, GPa": 233, "supercell": "128 sites, at least 12.73 Å from their images", "formation energy, eV per atom": {"r²SCAN": -0.71, "PBEsol": -0.76, "RPBE": -0.63, "optB86b-vdW": -0.69}, "r²SCAN mean Bader charges, e": {"Mo": 0.81, "P": -0.81}, "r²SCAN chemical potentials, in eV from the pure elements'": {"Mo-rich": {"Mo": 0.0, "P": -1.41}, "P-rich": {"Mo": -1.41, "P": 0.0}}}, "values": {"migration barrier, eV": {"r²SCAN": 2.42, "PBEsol": 2.4, "RPBE": 2.28, "optB86b-vdW": 2.36}, "vacancy's formation energy, eV": {"against pure P": {"r²SCAN": 3.21, "PBEsol": 3.21, "RPBE": 2.8, "optB86b-vdW": 3.13}, "Mo-rich": {"r²SCAN": 1.79, "PBEsol": 1.69, "RPBE": 1.54, "optB86b-vdW": 1.76}, "P-rich": {"r²SCAN": 3.21, "PBEsol": 3.21, "RPBE": 2.8, "optB86b-vdW": 3.13}}, "activation energy with equilibrium vacancies, eV": {"Mo-rich": {"r²SCAN": 4.1, "PBEsol": 3.98, "RPBE": 3.72, "optB86b-vdW": 4.02}, "P-rich": {"r²SCAN": 5.51, "PBEsol": 5.5, "RPBE": 4.98, "optB86b-vdW": 5.39}}, "binding energy of the lowest pair, eV": {"r²SCAN": 0.11, "PBEsol": 0.11, "RPBE": 0.1, "optB86b-vdW": 0.1}, "activation energy at a fixed concentration of vacancies, eV": {"r²SCAN": 2.3, "PBEsol": 2.29, "RPBE": 2.18, "optB86b-vdW": 2.26}, "r²SCAN binding energy of a pair 5.6 Å apart, eV": 0.11, "the path's highest hop that moves the guest": {"in which": "the guest moves 3.07 Å", "its top over the lowest pair, eV": {"r²SCAN": 2.42, "PBEsol": 2.4, "RPBE": 2.28, "optB86b-vdW": 2.36}}, "directions": "That barrier is for travel within the (0 0 1) plane or any equivalent. A vacancy that goes further than 5.8 Å from the guest wasn't tried, and might open more directions at that barrier.", "migration barrier in all three dimensions (an upper bound), eV": {"r²SCAN": 3.49, "PBEsol": 3.84, "RPBE": 3.35, "optB86b-vdW": 3.59}, "agreement": "r²SCAN, PBEsol, RPBE and optB86b-vdW put the migration barrier from 2.28 to 2.42 eV, a spread of 6% of r²SCAN's value."}, "rates": {"about": "Each is log₁₀ of a rate in s⁻¹, as ν exp(−E/kT) with that functional's energy. ν is 3.2 THz, the frequency in a sine-shaped well of the limiting hop's r²SCAN height, length and mass. That leaves out the entropy and the number of equivalent hops, which can add two or more decades, and an error of 0.1 eV is 0.75 decades at 400 °C.", "one pair's passages over the highest saddle": {"100 °C": {"r²SCAN": -20.1, "PBEsol": -19.9, "RPBE": -18.3, "optB86b-vdW": -19.4}, "400 °C": {"r²SCAN": -5.6, "PBEsol": -5.4, "RPBE": -4.6, "optB86b-vdW": -5.2}, "800 °C": {"r²SCAN": 1.2, "PBEsol": 1.2, "RPBE": 1.8, "optB86b-vdW": 1.4}}}, "the lowest form, in r²SCAN": {"form": "The guest is on a site of P, 0.02 Å from its centre. Empty site: P (5.6 Å from the guest).", "guest's nearest atoms' distances, Å": {"Mo": [2.6, 2.6, 2.6, 2.6, 2.6, 2.6], "P": [3.15, 3.15, 3.26, 3.27, 3.29, 3.29, 3.3, 3.3]}, "guest's Bader charge, e": -0.12, "guest's Bader volume, Å³": 18.4, "guest's moment, μB": 0.0, "relaxation volume, Å³": 5.0, "atoms around the guest (x y z from it, Å)": "Mo 1.74 1.00 1.65; Mo 1.74 1.00 -1.65; Mo -1.75 0.99 1.65; Mo -1.75 0.99 -1.65; Mo -0.02 -2.02 1.65; Mo -0.02 -2.01 -1.65; P -0.01 0.00 3.15; P -0.01 0.00 -3.15; P 1.61 -2.84 0.00; P -1.65 2.82 0.00; P 3.29 0.04 0.00; P 1.68 2.83 0.00; P -1.65 -2.86 0.00; P -3.30 0.00 0.00"}, "the highest saddle, in r²SCAN": {"on a hop in which": "the guest moves 3.07 Å", "guest's nearest atoms' distances, Å": {"Mo": [2.46, 2.46, 2.67, 2.67, 2.67, 2.67], "P": [2.5]}, "guest's Bader charge, e": -0.18, "guest's Bader volume, Å³": 19.8, "guest's moment, μB": 0.0, "relaxation volume, Å³": 8.0, "atoms around the guest (x y z from it, Å)": "Mo 0.00 1.70 1.78; Mo 0.00 1.70 -1.78; P -0.01 -2.50 0.00; Mo 1.59 -1.40 -1.63; Mo 1.59 -1.40 1.63; Mo -1.59 -1.40 -1.63; Mo -1.59 -1.40 1.63; P -0.01 3.40 0.00"}, "path": {"about": "Energies here are r²SCAN's with the quicker settings, over form A, which is the lowest with the final ones. These hops can be repeated without end, and each round advances the guest by 2.8 Å along [1 2 0] on average.", "forms": {"A": {"energy, eV": 0.0, "form": "The guest is on a site of P, 0.02 Å from its centre. Empty site: P (5.6 Å from the guest)."}, "B": {"energy, eV": 1.61, "form": "The guest is on a site of P, 0.09 Å from its centre. Empty or shared sites: P (3.1 Å from the guest), P (5.5 Å from the guest). An atom of P (3.9 Å from the guest) lies off the sites, 2.3 Å from an atom of Mo."}, "C": {"energy, eV": 0.0, "form": "The guest is on a site of P, 0.09 Å from its centre. Empty site: P (3.2 Å from the guest)."}, "D": {"energy, eV": 1.76, "form": "The guest is on a site of P, 0.11 Å from its centre. Empty or shared sites: P (3.1 Å from the guest), P (5.5 Å from the guest). An atom of P (4.6 Å from the guest) lies off the sites, 2.31 Å from an atom of Mo."}, "E": {"energy, eV": 0.1, "form": "The guest is on a site of P, 0.01 Å from its centre. Empty site: P (5.6 Å from the guest)."}}, "hops": [{"from": "A", "to": "B", "in which": "an atom of P moves 1.78 Å", "top, eV": 1.91}, {"from": "B", "to": "C", "in which": "an atom of P moves 1.6 Å", "top, eV": 1.76}, {"from": "C", "to": "D", "in which": "an atom of P moves 1.71 Å", "top, eV": 1.96}, {"from": "D", "to": "E", "in which": "an atom of P moves 1.66 Å", "top, eV": 1.93}, {"from": "E", "to": "D", "in which": "an atom of P moves 1.66 Å", "top, eV": 1.93}, {"from": "D", "to": "C", "in which": "an atom of P moves 1.71 Å", "top, eV": 1.96}, {"from": "C", "to": "C", "in which": "the guest moves 3.07 Å", "top, eV": 2.43}, {"from": "C", "to": "B", "in which": "an atom of P moves 1.6 Å", "top, eV": 1.76}, {"from": "B", "to": "A", "in which": "an atom of P moves 1.78 Å", "top, eV": 1.91}]}, "run_times": ["r²SCAN relaxation of the perfect supercell, in our DFT code (128 atoms): 72 s on 16 vCPUs (AMD EPYC).", "r²SCAN single points at the full cutoff, on the fine mesh with a search for lower electronic states, and on the coarse mesh, in our DFT code (128 atoms): 1,116 s on 16 vCPUs (Intel Xeon).", "single points in PBEsol, RPBE, optB86b-vdW, in our DFT code, 2 runs (127 to 128 atoms): 131 to 181 s each on 8 vCPUs (AMD EPYC).", "relaxations of a reference crystal or molecule in each functional, in our DFT code, 8 runs (1 to 8 atoms): 5 to 62 s each on 8 vCPUs (AMD EPYC).", "a search for forms and paths with the learned potential PET-OMat-S 1.0, which only proposes structures (127 atoms): 461 s on 8 vCPUs (Intel Xeon).", "a stretch of the search for the lowest path, which is many r²SCAN relaxations and elastic bands, in our DFT code (127 atoms): 141 s on one H100.", "r²SCAN single points at the full cutoff, on the fine mesh with a search for lower electronic states, and on the coarse mesh, in our DFT code, 6 runs (127 to 128 atoms): 35 to 52 s each on one H100.", "single points in PBEsol, RPBE, optB86b-vdW, in our DFT code, 2 runs (127 to 128 atoms): 19 to 36 s each on one H100.", "a search for single sites' forms with the learned potential PET-OMat-S 1.0, which only proposes structures, 2 runs (127 to 128 atoms): 47 to 295 s each on 4 vCPUs (AMD EPYC, Intel Xeon).", "r²SCAN relaxations of one site, in our DFT code, 2 runs (127 to 128 atoms): 143 to 144 s each on 8 vCPUs (AMD EPYC, AMD EPYC 9755).", "r²SCAN single points at the full cutoff, on the fine mesh with a search for lower electronic states, and on the coarse mesh, in our DFT code (127 atoms): 394 s on 32 vCPUs (AMD EPYC)."]}